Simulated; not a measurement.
{"formula": "Nb3SCl7", "space_group": "P3m1", "property": "band gap", "method": {"name": "HSE06, without phonons or spin–orbit coupling, but for the values that name the coupling", "program": "dft", "known_error": "We have no test on such crystals, and in our tests on other compounds of early transition metals HSE06 was usually wider than the measured gap, mostly an edge of absorption, by 0.4 to 1.0 eV."}, "values": {"band_gap_eV": 1.73, "gap_type": "direct", "valence_top_at": "M", "conduction_bottom_at": "M", "least_direct_gap_eV": 1.73, "band_gap_with_spin_orbit_eV": 1.74}, "structure": {"cell": {"a": 6.803, "c": 6.062}, "sites": [["Nb", "3d", 0.1387, 0.8613, 0], ["S", "1a", 0, 0, 0.2866], ["Cl", "1b", "1/3", "2/3", 0.7767], ["Cl", "3d", 0.5006, 0.4994, 0.2219], ["Cl", "3d", 0.8314, 0.1686, 0.742]], "relaxed_in": "r²SCAN+rVV10", "starting_structure": "a calculated one, made by putting other elements into a structure from the Materials Project or the Crystallography Open Database and relaxing it with the learned potential PET-OMat"}, "ground_state": {"method": "r²SCAN+rVV10", "program": "dft", "energy_above_hull_meV_per_atom": 0, "band_gap_eV": 1.03, "magnetic_order": "none"}, "notes_on_the_results": {"notes": ["The gap with spin–orbit coupling is HSE06's, plus the 0.01 eV that the coupling adds to the gap in r²SCAN on this structure."]}, "run_times": {"this_property": ["HSE06 single point with band energies (11 atoms, 80 k-points, bands at 4 k-points): 60 s on 16 vCPUs (Intel Xeon Platinum 8175M).", "r²SCAN single point, 2 runs (11 atoms): 8 s (48 k-points) and 10 s (180 k-points) on 4 vCPUs (AMD EPYC).", "r²SCAN single point with band energies, 2 runs (11 atoms, 48 k-points): 5 s (bands at 7 k-points) and 14 s (bands at 52 k-points) on 4 vCPUs (AMD EPYC).", "r²SCAN+SOC single point with band energies (11 atoms, 48 k-points, with a search for the band edges over many further k-points): 24 s on 16 vCPUs (AMD EPYC).", "Together these used 25 vCPU-minutes.", "Of these, the runs added for a study of the band edges with spin–orbit coupling (methods run: r²SCAN, r²SCAN+SOC) used 8.9 vCPU-minutes.", "A calculation may also rest on runs that weren't added for it."]}}